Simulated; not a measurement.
{"formula": "InBO2", "space_group": "P4_1", "property": "Bader charges", "method": {"name": "r²SCAN, with Bader's analysis of the density", "program": "our DFT code", "known_error": "In our tests on over 100 crystals, our DFT code's and VASP's mean charges of an element differed by 0.01 e in the median, and by about 0.3 e at most, in perchlorates, where our DFT code's match a calculation with all the electrons."}, "notes": ["Sites are numbered by element in the order of the structure's list, and are given only where an element's atoms differ by 0.05 e or more.", "A Bader charge is not an oxidation state: in a salt it's usually smaller, and in an alloy it also counts how the atoms share the space.", "Our own script averages the atoms' charges, and gives any maximum of the density on a bond between two like atoms of a non-metal or metalloid to those atoms.", "The remaining notes are on the crystal's structure and ground state.", "The gap of an oxide of Zn, Cd, In or tetravalent Sn in r²SCAN is often half the real one."], "caution": "The crystal's structure or ground state is in some doubt; see the notes after the results.", "values": {"mean_charges_e": {"In": 0.78, "B": 2.42, "O": -1.6}, "charges_of_unlike_sites_e": {"In1": 0.75, "In2": 0.81, "O1": -1.54, "O2": -1.63, "O3": -1.64, "O4": -1.6}, "mean_basin_volumes_Å3": {"In": 30.3, "B": 1.4, "O": 14.6}}, "structure": {"cell": {"a": 7.296, "c": 9.144}, "sites": [["In", "4a", -0.0103, 0.252, 0], ["In", "4a", 0.2304, 0.2884, 0.336], ["B", "4a", 0.1357, 0.4655, 0.7729], ["B", "4a", 0.394, 0.5399, 0.6053], ["O", "4a", 0.0436, 0.5437, 0.3105], ["O", "4a", 0.1957, 0.5049, 0.6336], ["O", "4a", 0.2628, 0.427, 0.8813], ["O", "4a", 0.4311, 0.4919, 0.4537]], "relaxed_in": "r²SCAN", "starting_structure": "a calculated one from the Alexandria database"}, "ground_state": {"method": "r²SCAN", "program": "our DFT code", "energy_above_hull_meV_per_atom": 76, "magnetic_order": "none"}, "notes_on_the_results": {"notes": ["The remaining notes are on the crystal's structure and ground state.", "The crystal's relaxation moved far from the starting structure."]}, "run_times": {"this_property": ["Our DFT code, r²SCAN single point with Bader charges (32 atoms, 96 k-points): 26 s on 16 vCPUs (AMD EPYC)."]}}